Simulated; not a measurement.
{"title": "The residual resistivity of MoSi2 (C11b) with Mo on sites of Si, 5.8 for each 100 of all its sites, which is 9% of its Si sites", "composition, at.%": {"Mo": 39.2, "Si": 60.8}, "the perfect crystal": "MoSi2 (C11b), I4/mmm (139)", "series": ["The residual resistivity of MoSi2 (C11b) with Mo on sites of Si", "The residual resistivity of MoSi2 (C11b) with defects, about 6 for each 100 of all the crystal's sites", "The residual resistivity of silicides with the other element on sites of Si, about 6 for each 100 of all the crystal's sites"], "method": "The Kubo–Greenwood formula, summed by our own script on the levels and velocities of plane-wave PAW DFT in VASP 6.6.1, in PBEsol, r²SCAN and LDA, all on structures that PBEsol relaxed at 400 eV on 2×2×2 k-points. Each method has one self-consistent run on each cell, on 8 other inequivalent k-points, at 400 eV, with a Gaussian smearing of 0.1 eV and the PBE PAW datasets Si and Mo. The moments are collinear and began parallel, but were free to turn over, and no other magnetic order was tried. Each spin's resistivity is fitted alone, and the two are combined in parallel, as if no spin flipped. PBEsol comes first, since r²SCAN tends to overestimate metals' moments. Since weak moments are easily lost, each run's charge first settled without spin, and moments of 1.2 μB on each Mo then had 20 steps of plain mixing, before Pulay's. The atoms' relaxation had no spin. The perfect crystal was run without spin. A periodic cell conducts perfectly by itself, so each one's conductivity, as a mean over directions, was summed with an added scattering rate η of 0.1 to 0.5 eV (a Lorentzian's half width), and fitted to 1/(ρ + aη) + cη. The result is the cells' mean ρ, and the extrapolation is our own. The atoms are at rest, so it leaves out phonons, as well as grain boundaries, surfaces, spin–orbit coupling and localisation beyond the cell.", "structures found by": "Three supercells of different shapes each had 63 Mo and 126 Si sites. In each, 11 random Si atoms were replaced by Mo. Each cell was shaken and relaxed on the learned potential PET-MAD, and PBEsol then relaxed its atoms and its cell. The disorder is frozen in, and wasn't annealed. We didn't calculate whether the crystal would hold so much, or would hold it in this form, so a real film may instead have other defects, clusters or a second phase.", "our tests": "We compared about 680 of our results with about 3 defects for each 100 sites, in PBEsol, with the dilute limit by another method and program, which they needn't match exactly. In hosts with ample carriers, about 530 defects with no spin gave a median of 0.99 times that limit, with four fifths between 0.78 and 1.22 times, and all between 0.3 and 2.5. Another 70 weak scatterers, whose limit is under 5 µΩ·cm, gave 0.8 to 2.3 times, and 34 that were run with spin 0.2 to 1.9. In semimetals and other hosts with few carriers, 46 gave 0.1 to 3.3 times. That leaves out the cases that we call unresolved and ten whose guests lay in another place, and no larger amount was compared. The functionals share these errors, so their spread is no bound on them.", "lab check": "This method narrowly passed its lab check on crystals. r²SCAN (or PBEsol, for three with moments) was off by a factor of 1.32 on average, where our limit for passing is 1.35, against the measured residual resistivities of 21 crystals with 2 to 26% of vacancies or solutes. It gave 0.6 to 1.3 times the measured value, but 3.5 times for one nitride whose perfect crystal is unstable. It put in the right order all ten pairs that differ only in amount, and whose measured values differ by over 20%. None had interstitials or exchanged atoms, and none was of NiAl, TiN, Ru, Mo, Rh or Ir.", "doubts": ["Some of these results are doubtful; see the notes after them."], "results": {"PBEsol": {"the residual resistivity, in µΩ·cm": 394, "the same from each cell alone, µΩ·cm": [427, 400, 354], "the same from η of 0.2 to 0.6 eV, µΩ·cm": 399, "the same for each spin alone, along the starting moments and against them, as a mean over the cells with spin, µΩ·cm": [790, 790], "the same for the perfect crystal, which should give zero, µΩ·cm": 3.2, "states at the Fermi level, per eV and atom": 0.26, "the perfect crystal's states there": 0.081, "mean and largest size of an atom's moment, μB": [0.0, 0.0], "each cell's net moment and the sum of its atoms' moments' sizes, μB": [[0.0, 0.0], [0.0, 0.0], [0.0, 0.0]]}, "r²SCAN": {"the residual resistivity, in µΩ·cm": 436, "the same from each cell alone, µΩ·cm": [476, 458, 373], "the same from η of 0.2 to 0.6 eV, µΩ·cm": 444, "the same for each spin alone, along the starting moments and against them, as a mean over the cells with spin, µΩ·cm": [870, 870], "the same for the perfect crystal, which should give zero, µΩ·cm": 3.7, "states at the Fermi level, per eV and atom": 0.23, "the perfect crystal's states there": 0.068, "mean and largest size of an atom's moment, μB": [0.0, 0.09], "each cell's net moment and the sum of its atoms' moments' sizes, μB": [[0.0, 0.0], [0.1, 0.2], [0.0, 0.0]]}, "LDA": {"the residual resistivity, in µΩ·cm": 388, "the same from each cell alone, µΩ·cm": [420, 393, 351], "the same from η of 0.2 to 0.6 eV, µΩ·cm": 393, "the same for each spin alone, along the starting moments and against them, as a mean over the cells with spin, µΩ·cm": [780, 780], "the same for the perfect crystal, which should give zero, µΩ·cm": 3.1, "states at the Fermi level, per eV and atom": 0.27, "the perfect crystal's states there": 0.082, "mean and largest size of an atom's moment, μB": [0.0, 0.0], "each cell's net moment and the sum of its atoms' moments' sizes, μB": [[0.0, 0.0], [0.0, 0.0], [0.0, 0.0]]}}, "the methods' range, as % of their mean": 12, "the resistivity over the number of defects for each 100 of all the sites, µΩ·cm": {"PBEsol": 68, "r²SCAN": 75, "LDA": 67}, "each element's rough share of the states at the Fermi level within the atoms' spheres, in PBEsol, %": {"Mo": 88, "Si": 12}, "the relaxed cells, in PBEsol": {"density, g/cm³": 6.68, "the perfect crystal's density, g/cm³": 6.35, "swelling over the perfect crystal with as many sites, % by volume (unsure by 0.5 points or more)": 2.3, "the largest principal strain of any cell against the perfect crystal, at equal volumes, % (unsure by up to 2 points)": 1.3, "rms move of the atoms from their sites, Å": 0.13, "shortest and typical distance from an atom of the first element to the nearest of the second, Å": {"Mo–Mo": [2.37, 2.75], "Mo–Si": [2.4, 2.57], "Si–Si": [2.42, 2.6]}}, "the first cell": {"vectors, Å": [[-11.169, 4.788, 3.986], [6.385, 9.587, 7.964], [1.602, 8.008, -11.973]], "atoms, Å": [["Si", 1.6, 8.01, -9.34], ["Si", 1.67, 7.95, -6.7], ["Si", -1.51, 11.27, -9.23], ["Si", -1.62, 11.17, -6.7], ["Si", -1.5, 4.91, -1.28], ["Si", -1.57, 4.82, 1.35], ["Si", 0.05, 6.43, -5.38], ["Si", 1.6, 11.21, -9.3], ["Si", 1.61, 11.2, -6.69], ["Si", 1.56, 4.87, -1.28], ["Si", 1.61, 4.8, 1.35], ["Si", -6.32, 12.79, -5.32], ["Si", -6.46, 12.91, -2.65], ["Si", -6.4, 6.4, 2.69], ["Si", -6.38, 6.44, 5.28], ["Si", -4.86, 7.95, -1.23], ["Si", -4.76, 7.96, 1.43], ["Si", -3.22, 9.49, -2.73], ["Si", -3.2, 12.78, -2.65], ["Si", -3.18, 6.4, 2.71], ["Si", -1.64, 14.35, -6.64], ["Si", -1.6, 7.98, 1.34], ["Si", 0.02, 9.61, -5.41], ["Si", 0.01, 9.52, -2.79], ["Si", -0.02, 12.78, -5.33], ["Si", -0.02, 12.77, -2.7], ["Si", 0.0, 6.41, 2.71], ["Si", -0.01, 6.39, 5.31], ["Si", 1.58, 7.99, -1.24], ["Si", 1.59, 8.03, 1.38], ["Si", 3.17, 9.61, -5.32], ["Si", 3.17, 9.58, -2.66], ["Si", 3.19, 12.81, -5.33], ["Si", 3.18, 12.78, -2.74], ["Si", 3.19, 6.41, 2.69], ["Si", 4.81, 14.38, -6.67], ["Si", -8.01, 11.22, 1.33], ["Si", -6.39, 16.0, -5.31], ["Si", -6.45, 16.0, -2.7], ["Si", -6.39, 9.61, 2.77], ["Si", -6.38, 9.6, 5.32], ["Si", -4.85, 11.16, -1.18], ["Si", -4.76, 11.23, 1.41], ["Si", -3.18, 15.96, -5.32], ["Si", -3.11, 15.91, -2.75], ["Si", -3.19, 9.6, 2.72], ["Si", -3.2, 9.58, 5.32], ["Si", -1.62, 11.11, -1.31], ["Si", -1.58, 11.17, 1.35], ["Si", -0.01, 15.97, -5.32], ["Si", 0.01, 15.97, -2.71], ["Si", 0.04, 9.64, 2.7], ["Si", -0.03, 9.56, 5.33], ["Si", 1.57, 11.17, -1.31], ["Si", 3.2, 15.98, -5.33], ["Si", 3.18, 15.98, -2.73], ["Si", 3.16, 9.61, 2.72], ["Si", 3.2, 9.59, 5.32], ["Si", 4.8, 11.19, -1.36], ["Si", 4.74, 11.22, 1.27], ["Si", 6.4, 15.97, -5.35], ["Si", 6.41, 15.99, -2.72], ["Si", -6.37, 12.8, 2.71], ["Si", -6.38, 12.81, 5.32], ["Si", -4.79, 14.4, -1.31], ["Si", -4.77, 14.37, 1.34], ["Si", -4.78, 17.57, 1.29], ["Si", -4.78, 11.19, 6.66], ["Si", -4.79, 11.21, 9.25], ["Si", -3.19, 12.78, 2.7], ["Si", -3.2, 12.8, 5.31], ["Si", -1.58, 14.35, -1.33], ["Si", -1.56, 14.33, 1.31], ["Si", -1.61, 17.57, -1.37], ["Si", -1.56, 17.56, 1.28], ["Si", -1.61, 11.18, 6.65], ["Si", -1.6, 11.16, 9.26], ["Si", -0.03, 12.74, 2.73], ["Si", -0.03, 12.79, 5.34], ["Si", 1.59, 14.37, -1.41], ["Si", 1.58, 14.29, 1.23], ["Si", 1.64, 17.59, -1.41], ["Si", 1.64, 17.48, 1.21], ["Si", 1.57, 11.16, 6.65], ["Si", 3.19, 12.83, 5.29], ["Si", 4.83, 14.4, -1.41], ["Si", 4.84, 14.38, 1.19], ["Si", 4.78, 17.53, -1.37], ["Si", -1.64, 8.03, -6.76], ["Si", 4.83, 11.2, 6.63], ["Si", -1.61, 1.58, 1.3], ["Si", 6.41, 12.8, 2.63], ["Si", 0.03, 3.22, -2.64], ["Si", -4.79, 14.42, 6.65], ["Si", -4.78, 14.38, 9.28], ["Si", -3.18, 15.95, 2.65], ["Si", -3.14, 16.04, 5.29], ["Si", -1.59, 20.78, -1.35], ["Si", -7.96, 11.2, -6.7], ["Si", -1.63, 14.43, 6.66], ["Si", -8.01, 4.8, 1.33], ["Si", 0.0, 15.93, 2.61], ["Si", -0.04, 15.94, 5.27], ["Si", -6.43, 3.18, 2.61], ["Si", -4.82, 11.2, -6.94], ["Si", -4.78, 4.87, -1.32], ["Si", -4.81, 4.75, 1.34], ["Si", -3.17, 6.33, -5.37], ["Si", -3.17, 19.17, 2.6], ["Si", -9.52, 9.6, -2.74], ["Si", -9.59, 6.4, 2.69], ["Si", -9.57, 6.38, 5.3], ["Si", -8.0, 7.98, 1.37], ["Si", -6.34, 9.59, -5.36], ["Si", -6.42, 9.42, -2.84], ["Mo", -4.79, 14.37, 11.93], ["Mo", -3.13, 3.26, -0.1], ["Mo", -1.48, 4.87, -3.96], ["Mo", 0.01, 6.39, -8.03], ["Mo", -0.09, 6.61, -2.66], ["Mo", -0.01, 3.19, 0.03], ["Mo", -9.53, 9.6, -0.01], ["Mo", -8.0, 4.8, 3.96], ["Mo", -6.42, 6.35, 0.09], ["Mo", -4.83, 7.92, -4.03], ["Mo", -3.18, 9.57, -8.12], ["Mo", -3.49, 9.79, -5.42], ["Mo", -4.79, 4.84, 3.95], ["Mo", -3.48, 12.55, -5.36], ["Mo", -3.25, 6.36, 0.11], ["Mo", -1.63, 8.07, -4.27], ["Mo", -1.57, 8.08, -1.36], ["Mo", 0.05, 9.59, -8.02], ["Mo", 0.02, 12.79, -7.97], ["Mo", 0.06, 6.39, 0.14], ["Mo", 1.66, 8.01, -4.09], ["Mo", 3.2, 9.63, -8.02], ["Mo", 3.19, 12.8, -7.98], ["Mo", 3.21, 6.41, 0.05], ["Mo", -7.97, 11.23, -4.13], ["Mo", -7.65, 10.99, -1.43], ["Mo", -8.0, 7.99, 4.01], ["Mo", -6.32, 9.57, 0.27], ["Mo", -4.92, 11.17, -3.7], ["Mo", -4.79, 8.0, 4.03], ["Mo", -3.26, 9.62, 0.11], ["Mo", -1.63, 11.19, -4.02], ["Mo", -1.6, 7.99, 4.01], ["Mo", 0.02, 9.62, 0.1], ["Mo", 1.58, 11.17, -4.0], ["Mo", 1.83, 11.46, 1.43], ["Mo", 1.6, 7.97, 4.03], ["Mo", 3.18, 9.58, -0.02], ["Mo", 4.78, 11.19, -4.0], ["Mo", 4.79, 8.03, 3.97], ["Mo", -6.38, 12.85, 0.08], ["Mo", -4.81, 14.4, -3.94], ["Mo", -4.78, 17.58, -3.99], ["Mo", -4.64, 17.42, -1.36], ["Mo", -4.78, 11.22, 4.03], ["Mo", -3.19, 12.79, 0.01], ["Mo", -1.6, 14.36, -4.0], ["Mo", -1.59, 17.58, -4.01], ["Mo", -1.62, 11.17, 4.03], ["Mo", -0.04, 12.77, -0.06], ["Mo", 1.58, 14.38, -4.03], ["Mo", 1.59, 17.57, -4.01], ["Mo", 1.56, 11.16, 4.1], ["Mo", 1.82, 11.39, 9.25], ["Mo", 3.26, 12.83, -0.22], ["Mo", 3.27, 12.91, 2.63], ["Mo", 4.82, 14.38, -4.04], ["Mo", 3.2, 9.55, 7.93], ["Mo", 4.82, 11.21, 4.02], ["Mo", -4.75, 17.59, 3.91], ["Mo", -4.79, 14.41, 4.0], ["Mo", -3.15, 15.93, 0.02], ["Mo", -3.19, 12.79, 7.97], ["Mo", -1.6, 14.35, 3.96], ["Mo", 0.01, 15.96, -0.05], ["Mo", -0.04, 12.79, 7.95], ["Mo", 1.53, 14.39, 4.02], ["Mo", 3.19, 15.92, -0.08], ["Mo", -3.06, 6.56, -2.63], ["Mo", -3.18, 19.17, -0.05], ["Mo", -3.21, 15.99, 7.98], ["Mo", -1.59, 17.51, 3.84], ["Mo", -7.8, 8.16, -1.33], ["Mo", -0.02, 19.17, -0.06]]}, "notes_on_the_results": {"doubts": ["Above about 300 µΩ·cm, localisation and the functionals' too small gaps matter, so the true value may be far higher.", "The perfect crystal has few or slow carriers, which so few k-points sample poorly, so with few or weak defects the value may be off severalfold."]}, "run_times": ["relaxations with the learned potential PET-MAD, and not DFT, 4 runs (189 atoms): 30 to 90 s each on 4 vCPUs (AMD EPYC).", "PBEsol relaxation, in VASP, 8 runs (189 atoms): 218 to 3,493 s each on 32 vCPUs (AMD EPYC, Intel Xeon).", "r²SCAN single point with optical matrix elements, in VASP, 6 runs (189 atoms): 730 to 6,857 s each on 32 vCPUs (AMD EPYC, Intel Xeon).", "PBEsol single point with optical matrix elements, in VASP, 6 runs (189 atoms): 649 to 3,464 s each on 32 vCPUs (AMD EPYC).", "LDA single point with optical matrix elements, in VASP, 6 runs (189 atoms): 639 to 3,288 s each on 32 vCPUs (AMD EPYC, Intel Xeon)."]}